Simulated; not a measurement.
{"formula": "LiNbF6", "space_group": "R-3", "property": "lattice thermal conductivity", "of": {"temperature_K": 600}, "method": {"name": "the phonons' Boltzmann equation with three-phonon, four-phonon and isotope scattering, and wave-like tunnelling between branches, on forces from r²SCAN", "program": "The DFT code, phono3py 4.13 and FourPhonon 1.3, with our own scripts for the force constants", "known_error": "In our tests near 300 K, some in PBEsol, crystals that were too anharmonic for this method or had imaginary modes came out at 0.3 to 4 times the measured value."}, "notes": ["The crystal is taken as perfectly ordered, and any mixing of its elements on one kind of site, as in a solid solution, would usually lower the conductivity, and greatly if their masses differ widely.", "Wavevectors q are in the reciprocal axes of the conventional cell.", "The remaining notes are on the crystal's structure and ground state.", "The gap of a halide in r²SCAN is typically 25 to 35% too narrow, by our tests."], "caution": "Some of these results are doubtful; see the notes after them.", "values": {"conductivity_W_per_m_K": null}, "structure": {"cell": {"a": 5.203, "c": 13.611}, "sites": [["Li", "3a", 0, 0, 0], ["Nb", "3b", 0, 0, 0.5], ["F", "18f", 0.0091, 0.4027, 0.2475]], "relaxed_in": "r²SCAN", "starting_structure": "a calculated one from the Materials Project"}, "ground_state": {"method": "r²SCAN", "program": "dft", "energy_above_hull_meV_per_atom": 0, "magnetic_order": "none"}, "notes_on_the_results": {"notes": ["The conductivity isn't settled, since at 600 K the calculated widths of its phonons are on average 21.5% of their frequencies, counting none as over 100%, and we trust this perturbation theory only up to 8%. Without four-phonon scattering, whose calculated rates are unsure once they are so high, the mean width would be 9.6%. The fitted force constants give no imaginary phonon.", "The solution itself came to 1.03 W/(m K), as a mean over directions. That and the figures below may be far off, and count as no values. In our tests, crystals that were too anharmonic mostly came out at 0.4 to 0.9 times their measured conductivities, but CuI at 4 times. The force constants were fitted to the forces in 170 randomly displaced supercells, with Born charges found by perturbation theory with r²SCAN.", "By direction, the solution came to 0.99 W/(m K) in the plane of a and b, and 1.10 along c.", "The heat capacity is 2.93 MJ/(m³ K). In displacements as large as classical thermal motion's, the cubic forces are 27% of the harmonic ones. The strongest bonds set that figure, which says little of a loosely held atom. Over all the modes, most of which carry little heat, the phonons' widths are on average 21.5% of their frequencies, and would be 9.6% without four-phonon scattering. Four-phonon collisions make 40% of the scattering of those that carry the heat.", "Half of the heat is carried by phonons below 55 cm⁻¹, and nine tenths below 594, in a spectrum that reaches 717 and whose widest gap runs from 404 to 550. Half is carried by free paths of over 1.7 nm, in modes that hold 2.0% of the heat capacity. Half is carried by phonons that are faster than 2.1 km/s, and half by those that live longer than 0.87 ps. These medians follow whichever modes still carry the heat, so more scattering can raise them.", "By frequency, in steps of 100 cm⁻¹ from zero, the shares of the heat are 75, 5, 6, 1, 0, 4 and 9%. By branch, counted from the lowest at each wavevector, the first 6 carry 27, 26, 20, 1, 2 and 1%, and the other 18 together 23%.", "These are the 8 modes with the largest shares of the heat on this mesh of 1,089 wavevectors, each with its number of equivalent wavevectors, its frequency, speed and lifetime, and their joint share: branch 2 at q = (1/11, 0, 0), ×6, 16 cm⁻¹, 2.8 km/s, 7.8 ps, 4.2%; branch 1 at q = (1/11, 0, 0), ×6, 16 cm⁻¹, 2.8 km/s, 7.8 ps, 4.2%; branch 3 at q = (1/11, 0, 0), ×6, 21 cm⁻¹, 3.6 km/s, 3.7 ps, 3.2%; branch 3 at q = (0, 0, 1/3), ×2, 33 cm⁻¹, 4.0 km/s, 5.5 ps, 2.8%; branch 3 at q = (1/11, 0, 1/3), ×6, 39 cm⁻¹, 3.5 km/s, 2.2 ps, 2.0%; branch 2 at q = (0, 1/11, 1/3), ×6, 24 cm⁻¹, 2.5 km/s, 4.0 ps, 1.8%; branch 1 at q = (1/11, 0, 1/3), ×6, 20 cm⁻¹, 2.0 km/s, 5.6 ps, 1.5%; branch 1 at q = (0, 1/11, 1/3), ×6, 21 cm⁻¹, 2.1 km/s, 4.1 ps, 1.2%. The modes nearest Γ also stand for the longer waves that the mesh misses, so their shares, and those of the lowest frequencies, depend on the mesh. The four-phonon rates are sampled at random, so the lifetime and share of a mode that is scattered mostly that way can be far off.", "It would be 52% higher without four-phonon scattering, the same with one isotope of each element, and the same by relaxation times. Tunnelling between modes gives 51% of it, or 0.52 W/(m K), which is left out of the shares of the heat above. Our own correction for the longest sound waves, which phono3py's mesh samples poorly, gives 5% of the conductivity. In grains of 100 nm, whose walls scatter every phonon, it is 1.00 W/(m K), or 97% as much. That includes 0.52 W/(m K) of tunnelling, which was calculated again with the walls' scattering added to the modes' widths. Of the heat in those grains, tunnelling aside, half is carried below 58 cm⁻¹ and nine tenths below 597, and the lowest three branches carry 71%. With tunnelling, the conductivity within such a grain is 0.97 W/(m K) along a, 0.97 along b and 1.06 along c. Tunnelling isn't calculated again for the mean values without four-phonon scattering and with one isotope of each element, but is held at 0.52 W/(m K).", "By the fitted force constants, the lowest optical mode at Γ is 80 cm⁻¹, with 100% of its kinetic energy on F; and the lowest mode of the waves that double the cell, at q = (0, 1/2, 1), is 59 cm⁻¹, with 49% of its kinetic energy on F and 47% on Nb. A mode can be low because its atoms are heavy, so these shares needn't show which atom is held most loosely.", "At 600 K its phonons are strongly damped. Heat then also shifts their frequencies, which is left out, and can change the value by a third or more.", "A separate calculation of its harmonic spectrum, by frozen waves, found no imaginary mode at its own wavevectors."]}, "run_times": {"this_property": ["Drawing of randomly displaced supercells: 1 s on 4 vCPUs (Intel Xeon).", "r²SCAN single point, 174 runs: from 6 s (24 atoms, 9 k-points) to 17 s (40 atoms, 9 k-points) on 4 vCPUs (AMD EPYC), summing to 34 min.", "r²SCAN DFPT permittivity and Born charges with their ground state (8 atoms, 98 k-points, further k-points of its own for the field's response): 6 s on 16 vCPUs (AMD EPYC).", "phono3py and FourPhonon, phonon Boltzmann transport with three-phonon scattering and randomly sampled four-phonon processes, after a fit of force constants to given forces (8 atoms, 1,089 three-phonon q-points): 2.4 min on 16 vCPUs (Intel Xeon).", "Together these used 2.9 vCPU-hours."]}}